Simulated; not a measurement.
{"formula": "Sc6P2Se3S", "space_group": "C2/m", "property": "orbital make-up of the electronic states", "method": {"name": "r²SCAN, with Löwdin's projections of the states", "program": "our DFT code", "known_error": "In our tests on 61 crystals, our DFT code and VASP agreed within 0.05 eV on a centre and 1 point on a share nine times in ten, but another choice of orbitals often changes a share by 10 to 60% of itself, and typically moves a centre by 0.1 eV, or by 0.3 for an early metal's d and 0.7 for a metal's p."}, "notes": ["Our DFT code projects the states on free atoms' orbitals, made orthogonal by Löwdin's method, and our own script averages over energy, so counts and shares are approximate.", "A shell's centre is the mean energy of the middle 80% of its filled states, over all its element's atoms, and its marks are the means around their 10% and 90% points. Its count includes its share of the bonds, so a formally empty shell has one too.", "Energies are from the Fermi level, and states are counted down to −17 eV. A shell may have gaps between its marks, so its centre is a mean and needn't be a level. Weight in a distant band can pull a mark far out, and the centre too.", "Densities of states are of both spins, and are converged to about 5%, except beside narrow peaks and in dips. Those at the Fermi level are averaged over about 0.1 eV, so beside a steep edge they take in its tail.", "The rest of the states lies in shells that aren't named, such as most elements' outer s, or in no orbital, as between the atoms. Most metals' empty p shells aren't projected on, so their neighbours' counts and shares take in part of that weight.", "The d shell of Sc is wide enough to take in part of the neighbours' states, so its weight in the filled states and at the Fermi level can be too high.", "These states are calculated without spin–orbit coupling, which would split Se 4p."], "structure": {"cell": {"a": 16.643, "b": 3.777, "c": 7.651, "beta": 104.27}, "sites": [["Sc", "4i", 0.1636, 0, 0.6009], ["Sc", "4i", 0.1727, 0, 0.0693], ["Sc", "4i", 0.4925, 0, 0.2609], ["P", "4i", 0.3335, 0, 0.1673], ["Se", "2a", 0, 0, 0], ["Se", "4i", 0.335, 0, 0.6658], ["S", "2c", 0, 0, 0.5]], "relaxed_in": "r²SCAN", "starting_structure": "a calculated one from the Alexandria database"}, "values": {"filled_shells": {"Sc 3d": {"electrons_per_atom": 1.9, "centre_eV": -3.35, "lower_mark_eV": null, "upper_mark_eV": -0.3}, "P 3p": {"electrons_per_atom": 4.1, "centre_eV": -3.71, "lower_mark_eV": -5.5, "upper_mark_eV": -2.8}, "Se 4p": {"electrons_per_atom": 4.8, "centre_eV": -4.74, "lower_mark_eV": -6.2, "upper_mark_eV": -3.3}, "S 3p": {"electrons_per_atom": 4.8, "centre_eV": -5.63, "lower_mark_eV": -6.6, "upper_mark_eV": -4.3}}, "states_at_the_fermi_level_per_eV_per_atom": 0.39, "mean_states_per_eV_per_atom_in_ranges_from_the_fermi_level": {"−1.5 to 0 eV": 0.22, "−0.3 to 0 eV": 0.37, "0 to 0.3 eV": 0.47, "0 to 1.5 eV": 0.82}, "shares_at_the_fermi_level_percent": {"Sc 3d": 87, "Se 4p": 4, "P 3p": 2, "S 3p": 1, "the rest": 6}, "states_at_the_fermi_level_per_eV_per_atom_of_its_element": {"Sc 3d": 0.68, "P 3p": 0.05, "Se 4p": 0.064, "S 3p": 0.034}}, "ground_state": {"method": "r²SCAN", "program": "our DFT code", "energy_above_hull_meV_per_atom": 15, "magnetic_order": "none"}, "notes_on_the_results": {"notes": ["Part of Sc 3d lies far down, among the s bands, which pull its lower mark down to −8.7 eV, so that isn't given as a value.", "Within 1.5 eV of the Fermi level the density of states, per eV and atom and averaged over about 0.1 eV, is highest (1.63) at the upper end of that range. Within 1.5 eV of the Fermi level it is lowest (0.035) at the lower end of that range."]}, "run_times": {"this_property": ["Our DFT code, r²SCAN single point with density of states (12 atoms, 500 k-points, 2,916-point k-mesh for the density of states): 88 s on 16 vCPUs (AMD EPYC)."]}}